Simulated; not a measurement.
{"formula": "NiNb2O6", "space_group": "P-1", "property": "Bader charges", "method": {"name": "r²SCAN+U (U = 2.4 eV on Ni), with Bader's analysis of the density", "program": "our DFT code", "known_error": "In our tests on over 100 crystals, our DFT code's and VASP's mean charges of an element differed by 0.01 e in the median, and by about 0.3 e at most, in perchlorates, where our DFT code's match a calculation with all the electrons."}, "notes": ["Sites are numbered by element in the order of the structure's list, and are given only where an element's atoms differ by 0.05 e or more.", "A Bader charge is not an oxidation state: in a salt it's usually smaller, and in an alloy it also counts how the atoms share the space.", "Our own script averages the atoms' charges, and gives any maximum of the density on a bond between two like atoms of a non-metal or metalloid to those atoms.", "The remaining notes are on the crystal's structure and ground state.", "In our tests on oxides of divalent Mn or Ni, the gap in r²SCAN with a U was mostly too narrow, by up to 1.8 eV.", "r²SCAN+U can choose the wrong magnetic order, or give one to a crystal that really has none."], "caution": "The crystal's structure or ground state is in some doubt; see the notes after the results.", "values": {"mean_charges_e": {"Ni": 1.43, "Nb": 2.77, "O": -1.16}, "charges_of_unlike_sites_e": {"O1": -1.11, "O2": -1.16, "O3": -1.15, "O4": -1.23, "O5": -1.25, "O6": -1.25, "O7": -1.04, "O8": -1.04, "O9": -1.23}, "mean_basin_volumes_Å3": {"Ni": 8.8, "Nb": 10.1, "O": 13.8}}, "structure": {"cell": {"a": 5.011, "b": 7.447, "c": 9.219, "alpha": 102.29, "beta": 90.07, "gamma": 94.51}, "sites": [["Ni", "1a", 0, 0, 0], ["Ni", "2i", 0.0031, 0.9918, 0.3335], ["Nb", "2i", 0.1037, 0.5779, 0.7624], ["Nb", "2i", 0.4564, 0.7209, 0.1078], ["Nb", "2i", 0.4573, 0.7195, 0.4691], ["O", "2i", 0.1029, 0.8245, 0.8014], ["O", "2i", 0.1668, 0.8577, 0.4836], ["O", "2i", 0.1666, 0.8581, 0.1427], ["O", "2i", 0.2387, 0.5374, 0.2567], ["O", "2i", 0.2863, 0.5221, 0.5793], ["O", "2i", 0.288, 0.5251, 0.9273], ["O", "2i", 0.3304, 0.1595, 0.9964], ["O", "2i", 0.3337, 0.1636, 0.3823], ["O", "2i", 0.3404, 0.2121, 0.7]], "relaxed_in": "r²SCAN+U (U = 2.4 eV on Ni)", "starting_structure": "a guess, made by putting other elements into another crystal's structure, and relaxing or resizing it with learned potentials"}, "ground_state": {"method": "r²SCAN+U", "program": "our DFT code", "energy_above_hull_meV_per_atom": 79, "magnetic_order": "ferromagnetic", "kind_of_order_is_decided_in_this_method": false}, "notes_on_the_results": {"notes": ["The remaining notes are on the crystal's structure and ground state.", "The crystal lies 79 meV per atom above another structure of this formula, a measured one (COD 2002316) in space group Pbcn.", "The magnetic order is undecided, since the lowest states are too close to rank with confidence.", "The gap depends on the order: in r²SCAN+U and on the same k-points, another state, with opposed spins and no net moment, has a gap that is 0.07 eV wider."]}, "run_times": {"this_property": ["Our DFT code, r²SCAN+U single point with Bader charges (27 atoms, 120 k-points, spin-polarised): 1.9 min on 16 vCPUs (AMD EPYC)."]}}